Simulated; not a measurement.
{"formula": "C7H6N2O5", "space_group": "Cc", "property": "refractive index and optical absorption", "method": {"name": "r²SCAN+rVV10 by independent particles, moved to HSE06's gap, without excitons, local fields, phonons or spin–orbit coupling", "program": "dft", "known_error": "In our tests on three crystals of molecules or rare-gas atoms the refractive index was 6 to 9% too high, partly because their relaxed cells are denser than the measured ones."}, "notes": ["Local fields, which are strong in a molecule or a molecular ion, would lower the index most along its bonds, and can halve the birefringence, though they hardly changed a carbonate's.", "The onsets rest on HSE06's gap, which is too narrow in such crystals, and leave out excitons, which lower a real edge and so take back much of that error, or reverse it. In our two tests, that gap lay 0.3 and 0.4 eV above the measured edge of absorption.", "Coordinates of k are in the reciprocal axes of the conventional cell.", "The remaining notes are on the crystal's structure and ground state.", "In a crystal of molecules, the gap in r²SCAN+rVV10 was typically 35 to 45% narrower than by G₀W₀ in our tests."], "caution": "The crystal's structure or ground state is in some doubt; see the notes after the results.", "values": {"refractive_index_at_long_wavelengths": 1.82, "electronic_permittivity": 3.3, "refractive_index_at_589_nm": 1.89, "refractive_index_at_589_nm_by_polarisation": {"at 8° from a": 1.62, "nearly perpendicular to the ab plane": 2.0, "along b": 2.01}, "birefringence_at_long_wavelengths": 0.324, "birefringence_at_589_nm": 0.384, "abbe_number": 15, "onset_of_direct_absorption_at_1_per_μm_eV": 3.69, "onset_above_band_gap_eV": 0.01, "onset_of_direct_absorption_at_10_per_μm_eV": 3.71, "direct_absorption_at_589_nm_per_μm": 0, "efficiency_of_an_ideal_solar_cell_0.5_μm_thick_by_direct_absorption_percent": 0.6}, "structure": {"cell": {"a": 3.552, "b": 14.703, "c": 14.578, "beta": 92.3}, "sites": [["C", "4a", 0, 0.0228, 0], ["C", "4a", 0.0593, 0.0662, 0.4725], ["C", "4a", 0.0934, 0.0479, 0.0894], ["C", "4a", 0.1977, 0.1284, 0.5367], ["C", "4a", 0.2464, 0.0148, 0.6522], ["C", "4a", 0.2724, 0.1984, 0.7638], ["C", "4a", 0.2968, 0.1069, 0.6282], ["H", "4a", 0.1163, 0.2607, 0.7484], ["H", "4a", 0.0589, 0.1173, 0.1118], ["H", "4a", 0.0826, 0.1456, 0.786], ["H", "4a", 0.3827, 0.4275, 0.4522], ["H", "4a", 0.4936, 0.2106, 0.8159], ["H", "4a", 0.4911, 0.4116, 0.903], ["O", "4a", 0.091, 0.2817, 0.5535], ["O", "4a", 0.0876, 0.4751, 0.2904], ["O", "4a", 0.2724, 0.0983, 0.2613], ["O", "4a", 0.4036, 0.2368, 0.437], ["O", "4a", 0.4548, 0.1717, 0.6808], ["N", "4a", 0.2355, 0.2229, 0.5074], ["N", "4a", 0.3749, 0.0215, 0.241]], "relaxed_in": "r²SCAN+rVV10", "starting_structure": "a measured one from the Crystallography Open Database"}, "ground_state": {"method": "r²SCAN+rVV10", "program": "dft", "energy_above_hull_meV_per_atom": 578, "magnetic_order": "none"}, "notes_on_the_results": {"notes": ["Every transition is moved up by 0.95 eV, which makes the least direct gap 3.69 eV, as in HSE06. That is also its band gap.", "The transition across r²SCAN+rVV10's least direct gap, at a point near k = (0.22, 0.58, 0.01), is weak: its Kane energy 2|p|²/m is 0.23 eV, as a mean over polarisations. The first transition at that point whose mean Kane energy is 1 eV or more lies 1.87 eV higher. But absorption is strong just above that gap, so the transition across the least direct gap doesn't describe the edge.", "The polarisations' onsets lie close together: their spread, from where one reaches 1 per μm to where all do, is 0.03 eV.", "Up to 11 eV, the mean ε₂, smoothed by 0.1 eV, has 6 peaks, of which the lowest in energy and the most prominent are 2.5 at 3.8 eV, 2.9 at 4.6 eV, 4.9 at 5.7 eV and 2.6 at 6.6 eV.", "The remaining notes are on the crystal's structure and ground state.", "Its volume ends 9% smaller and its cell's a ends 8% shorter than in the measured structure from which it began. The calculation leaves out thermal and zero-point expansion."]}, "run_times": {"this_property": ["HSE06 single point with band energies (40 atoms, 45 k-points, bands at 9 k-points): 63 s on 16 vCPUs (AMD EPYC).", "r²SCAN+rVV10 single point with independent-particle optics (40 atoms, 54 k-points, 169 bands, k·p interpolation between the k-points): 32 s on 16 vCPUs (AMD EPYC).", "r²SCAN+rVV10 single point with independent-particle optics (40 atoms, 54 k-points, 1 k-point for the optics, 56 empty bands): 29 s on 16 vCPUs (AMD EPYC).", "Together these used 33 vCPU-minutes."]}}